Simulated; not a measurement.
{"formula": "Rb2BaCd2Se4", "space_group": "C2/m", "property": "effective masses", "method": {"name": "r²SCAN+rVV10 without spin–orbit coupling or phonons, as the bare bands' conductivity masses, averaged over each edge's carriers at 300 K", "program": "The DFT code and BoltzTraP2 26.3.1", "known_error": "In our tests against HSE06 with spin–orbit coupling, r²SCAN's mean masses were 8% off for the electrons of 12 semiconductors and 13% off for the holes of nine, which were mostly too light."}, "notes": ["A carrier's mass is the harmonic mean over directions.", "The distance to the next band is the least at one k-point, among the states within 0.1 eV of the edge.", "Coordinates of k are in the reciprocal axes of the conventional cell.", "The remaining notes are on the crystal's structure and ground state.", "The gap in r²SCAN+rVV10 is typically 20 to 30% too narrow, by our tests."], "structure": {"cell": {"a": 17.082, "b": 4.445, "c": 8.353, "beta": 110.99}, "sites": [["Rb", "4i", 0.1237, 0, 0.5474], ["Ba", "2a", 0, 0, 0], ["Cd", "4i", 0.3274, 0, 0.023], ["Se", "4i", 0.2111, 0, 0.1821], ["Se", "4i", 0.4756, 0, 0.2557]], "relaxed_in": "r²SCAN+rVV10", "starting_structure": "a calculated one from the Alexandria database"}, "values": {"electron_mass_mₑ": 0.26, "electron_masses_by_direction_mₑ": {"along b": 0.22, "at 10° from a": 0.27, "at 10° from the normal to the ab plane": 0.29}, "electron_density_of_states_mass_mₑ": 0.25, "effective_density_of_conduction_states_at_300_K_per_cm3": 3.2e+18, "conduction_bottom_at": "Γ", "distance_to_the_next_conduction_band_eV": 0.89, "hole_mass_mₑ": 1.2, "hole_masses_by_direction_mₑ": {"along c": 0.53, "along b": 1.5, "normal to the bc plane": 40}, "hole_density_of_states_mass_mₑ": 3.4, "effective_density_of_valence_states_at_300_K_per_cm3": 1.6e+20, "valence_top_at": "near k = (0.96, 0.14, 0)", "distance_to_the_next_valence_band_eV": 0.07}, "ground_state": {"method": "r²SCAN+rVV10", "program": "dft", "energy_above_hull_meV_per_atom": 17, "magnetic_order": "none"}, "run_times": {"this_property": ["r²SCAN+rVV10 single point with band energies, 5 runs (9 atoms, 36 k-points): from 12 s (bands at 58 k-points) to 22 s (bands at 320 k-points) on 16 vCPUs (Intel Xeon), summing to 88 s.", "r²SCAN+rVV10 single point with band energies, 2 runs (9 atoms, 36 k-points): 10 s (bands at 1 k-point) and 30 s (bands at 26 k-points) on 4 vCPUs (Intel Xeon).", "BoltzTraP2, band interpolation and Boltzmann transport (9 atoms, 3 bands, 586 irreducible k-points): 31 s on 4 vCPUs (AMD EPYC).", "Together these used 28 vCPU-minutes."]}}